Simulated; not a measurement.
{"material": "amorphous SiO₂/largely crystalline HfO₂ with an oxide layer of 75% Ba and 25% Ta", "family": "dipole layers between amorphous silica and largely crystalline hafnia", "design": {"dopant": "Ta", "codopant": "Ba", "share": 75}, "added_cations_1e14_per_cm2": {"Ba": 5.44, "Ta": 1.81}, "method": "Learned potentials made this structure. NEP89 quenched the two films, and PET-MAD relaxed them, and then, with every mass set to 25 u, melted the middle of the stack at 5000 K, held it at 3200 K for 4.5 ps, cooled it to 1400 K in 9 ps and then to 100 K, and relaxed it. r²SCAN at 500 eV (PAW, Γ point, dipole correction) then relaxed it for up to 12 steps, towards 0.12 eV/Å. Atoms tagged 0 stayed where the potentials put them, and those tagged 2 moved as one body. The undoped stacks' and crystalline oxides' values were calculated beforehand in the DFT code, with the same PAW files. A threshold shift is the vacuum step of a blank, which is the same stack with a layer of HfO₂, less this stack's.", "check_against_measurements": "This method missed its check: for six elements, differences between mean shifts were 0.32 V off, where 0.25 was allowed and predicting no change gives 0.44. That supports a large change's direction, and not its size. The other quantities are unchecked. No measured shift was compared for Ba.", "limits": "There is no silicon channel, gate metal or fixed charge, and the layer was put at the interface by hand. The potentials have no explicit long-range electrostatics. PET-MAD's energies favour large dipoles more than r²SCAN's do, so it probably exaggerates differences between layers. The slab's free faces can set its gap. The melt's height is fixed by an assumed volume for each oxide, which the added thickness mostly repeats.", "note": "This is one small glass. Its step scatters from glass to glass by 0.6 to 1.2 V, depending on the layer, so only the mean of many is a prediction. A state's shares are as the DFT code divides it among the atoms, and another division would give other shares.", "zero_of_the_shifts": "The blank only adds HfO₂ to HfO₂, which should shift nothing, yet its vacuum step lies 0.26 ± 0.05 V from that of the stack with no layer, for an unknown cause. So the zero of these shifts is unsure by about that much, and those from the blank were mostly more negative than the measured ones.", "threshold_shift_of_all_cells_V": {"mean": -1.09, "standard_error": 0.079, "cells": 127, "mean_from_the_stack_with_no_layer": -0.825}, "r2SCAN": {"vacuum_step_hafnia_less_silica_eV": 0.558, "slab_gap_eV": 3.38, "highest_filled_state_shares": {"O": 0.95, "Si": 0.0, "Hf": 0.05, "Ba": 0.0, "Ta": 0.0}, "lowest_empty_state_shares": {"O": 0.71, "Si": 0.24, "Hf": 0.0, "Ba": 0.03, "Ta": 0.02}, "threshold_shift_V": -2.382, "largest_force_left_eV_per_angstrom": 0.093, "dopants": {"Ba": {"effective_coordination_number": 5.14, "oxygen_bond_angstrom": 2.692, "share_of_its_oxygens_on_Si": 0.32, "share_of_its_oxygens_on_Hf": 0.64}, "Ta": {"effective_coordination_number": 4.15, "oxygen_bond_angstrom": 1.876, "share_of_its_oxygens_on_Si": 0.44, "share_of_its_oxygens_on_Hf": 0.33}}, "Si_O_Si_bridges": 43, "oxygens_on_one_Si": 9, "O_O_bonds": 0}, "structure_from_the_learned_potentials": {"cell_angstrom": [10.5, 10.5, 30.0], "elements": "O Si O O O O O O Si Si O O O Si O O O Si O O Si O O O Si Si O Si Si Si Si O O O O O O Si Si O Si O Si O O O O O Si Si O O O Si O O O Si O O Si O Si O O Si Si O O O O O Hf O O O Hf O O O O O O O O O Hf O Hf O O O O O O O Hf O O O O O Hf O Hf O O O Hf O Hf Hf Hf O O O Hf O Hf Hf O O O Hf Hf O Hf O Hf O O Hf O O O Hf O Hf Hf Hf O Hf O O Ba Ba O Ba Ta O Ba O O O Ba O O Ta O O O Ba O", "tags": "1100001100011111010100011011000110001000100101011100010010010101011010002121112222112222121221221112211112122222121211112112212221221111121221111111111111111111111", "positions_angstrom": [[0.668, 3.224, 12.762], [0.761, 1.14, 9.381], [7.84, 9.416, 5.813], [8.157, 5.403, 7.602], [1.144, 0.239, 6.06], [3.814, 4.537, 5.8], [6.153, 8.714, 10.433], [6.53, 0.883, 9.991], [5.002, 1.686, 6.335], [2.759, 5.348, 6.763], [5.724, 2.92, 5.59], [2.945, 6.654, 14.145], [4.161, 10.481, 9.586], [5.97, 7.188, 11.072], [8.706, 4.397, 12.535], [8.986, 1.762, 12.211], [7.448, 3.324, 9.111], [8.774, 5.604, 11.476], [1.737, 1.59, 8.182], [4.971, 7.371, 12.333], [8.158, 5.497, 5.975], [0.932, 2.723, 5.862], [3.029, 6.828, 6.182], [9.111, 5.058, 9.987], [10.409, 8.074, 11.833], [9.995, 9.21, 8.865], [9.897, 8.66, 10.387], [1.579, 2.989, 11.468], [6.322, 9.556, 6.379], [4.019, 7.942, 6.797], [8.679, 4.283, 8.653], [5.37, 5.974, 10.129], [9.528, 8.696, 13.067], [1.177, 5.092, 6.662], [6.14, 9.698, 7.997], [0.122, 8.522, 5.817], [2.993, 1.832, 11.433], [4.744, 5.787, 8.659], [5.435, 4.437, 6.044], [9.903, 0.354, 8.915], [7.861, 2.639, 15.567], [5.652, 0.36, 5.719], [0.051, 3.935, 6.44], [7.156, 4.072, 15.655], [9.838, 3.474, 7.834], [4.894, 3.402, 12.77], [8.956, 8.503, 7.853], [1.595, 0.086, 10.324], [3.122, 0.209, 10.82], [6.161, 2.338, 9.249], [4.578, 7.365, 8.234], [5.369, 8.294, 5.965], [9.338, 4.465, 5.486], [9.492, 3.012, 13.015], [8.583, 6.984, 5.575], [2.973, 9.179, 6.706], [0.62, 2.491, 10.279], [1.333, 9.26, 6.664], [5.412, 1.902, 7.881], [4.993, 3.085, 10.104], [9.041, 8.372, 6.231], [7.408, 6.552, 11.558], [1.845, 1.586, 6.562], [1.821, 2.52, 17.461], [5.596, 4.886, 7.606], [4.112, 3.238, 11.453], [5.727, 10.01, 9.503], [3.397, 1.702, 6.153], [3.68, 9.792, 11.955], [3.217, 5.222, 8.346], [0.969, 8.95, 8.22], [6.674, 5.241, 5.345], [6.526, 7.724, 24.228], [3.016, 9.367, 17.191], [10.482, 5.985, 24.602], [4.215, 0.786, 18.9], [8.112, 9.534, 19.44], [9.25, 2.454, 20.957], [2.424, 9.482, 24.649], [5.229, 9.473, 24.598], [2.742, 4.226, 22.825], [0.023, 4.237, 22.638], [4.186, 9.518, 20.941], [6.642, 2.476, 20.731], [2.424, 5.976, 24.643], [7.998, 0.727, 22.837], [6.524, 0.724, 24.225], [7.67, 9.478, 24.655], [10.313, 4.246, 20.495], [0.029, 0.728, 22.641], [9.209, 6.439, 15.48], [10.474, 2.489, 24.592], [2.748, 0.726, 22.834], [9.421, 0.682, 19.004], [5.279, 7.718, 22.64], [8.001, 7.731, 22.844], [3.1, 9.461, 19.171], [4.224, 7.676, 18.966], [7.01, 1.415, 14.936], [5.272, 4.223, 22.632], [2.418, 2.48, 24.644], [3.725, 4.232, 19.092], [5.546, 0.782, 20.531], [9.638, 9.486, 20.996], [2.819, 2.35, 19.124], [0.031, 7.742, 22.649], [1.803, 8.053, 19.83], [7.995, 4.232, 22.832], [3.862, 5.975, 23.115], [7.665, 2.478, 24.643], [9.113, 5.981, 23.128], [1.274, 4.23, 24.222], [2.904, 6.137, 19.234], [5.278, 0.72, 22.637], [1.656, 0.374, 19.415], [5.227, 5.969, 24.594], [5.622, 7.729, 20.463], [6.877, 0.636, 18.874], [10.474, 7.547, 20.427], [3.128, 7.674, 16.075], [5.223, 2.476, 24.591], [9.386, 7.989, 18.878], [6.793, 9.501, 20.96], [1.28, 7.731, 24.232], [1.275, 0.73, 24.226], [4.022, 6.019, 21.005], [3.864, 9.477, 23.12], [7.67, 5.974, 24.653], [9.108, 2.482, 23.118], [6.468, 3.791, 18.639], [10.48, 9.489, 24.613], [3.859, 2.477, 23.114], [4.096, 2.395, 20.968], [9.316, 4.072, 18.802], [6.476, 5.949, 20.287], [7.938, 2.495, 18.977], [8.508, 2.197, 16.997], [6.52, 4.225, 24.22], [0.119, 0.92, 20.561], [9.117, 9.481, 23.132], [2.749, 7.729, 22.837], [5.441, 4.185, 20.381], [1.242, 2.724, 20.374], [9.332, 5.975, 21.061], [0.401, 4.498, 16.605], [5.564, 5.336, 14.314], [2.715, 4.136, 11.248], [5.822, 9.982, 16.646], [9.684, 8.126, 14.991], [1.483, 8.22, 12.148], [0.439, 0.396, 16.861], [10.056, 6.498, 11.855], [8.61, 9.313, 15.855], [2.406, 6.21, 17.258], [7.362, 0.173, 12.83], [1.037, 5.664, 19.794], [3.458, 9.17, 14.468], [3.223, 8.123, 13.028], [5.034, 7.344, 16.039], [0.895, 8.416, 15.564], [6.695, 8.332, 18.704], [7.432, 6.039, 17.71], [9.321, 2.885, 14.635]]}, "structure_after_r2SCAN": {"cell_angstrom": [10.5, 10.5, 30.0], "elements": "O Si O O O O O O Si Si O O O Si O O O Si O O Si O O O Si Si O Si Si Si Si O O O O O O Si Si O Si O Si O O O O O Si Si O O O Si O O O Si O O Si O Si O O Si Si O O O O O Hf O O O Hf O O O O O O O O O Hf O Hf O O O O O O O Hf O O O O O Hf O Hf O O O Hf O Hf Hf Hf O O O Hf O Hf Hf O O O Hf Hf O Hf O Hf O O Hf O O O Hf O Hf Hf Hf O Hf O O Ba Ba O Ba Ta O Ba O O O Ba O O Ta O O O Ba O", "tags": "1100001100011111010100011011000110001000100101011100010010010101011010002121112222112222121221221112211112122222121211112112212221221111121221111111111111111111111", "positions_angstrom": [[0.736, 3.243, 12.733], [0.765, 1.139, 9.391], [7.84, 9.416, 5.813], [8.157, 5.403, 7.602], [1.144, 0.239, 6.06], [3.814, 4.537, 5.8], [6.161, 8.675, 10.413], [6.559, 0.863, 9.979], [5.002, 1.686, 6.335], [2.759, 5.348, 6.763], [5.724, 2.92, 5.59], [2.945, 6.69, 14.172], [4.177, 10.485, 9.562], [6.012, 7.155, 11.083], [8.76, 4.359, 12.479], [9.096, 1.716, 12.248], [7.448, 3.324, 9.111], [8.825, 5.591, 11.459], [1.737, 1.59, 8.182], [5.03, 7.314, 12.352], [8.158, 5.497, 5.975], [0.932, 2.723, 5.862], [3.029, 6.828, 6.182], [9.154, 5.06, 9.958], [10.49, 8.043, 11.804], [9.995, 9.21, 8.865], [9.922, 8.641, 10.375], [1.618, 3.001, 11.43], [6.322, 9.556, 6.379], [4.019, 7.942, 6.797], [8.679, 4.283, 8.653], [5.384, 5.966, 10.118], [9.658, 8.689, 13.051], [1.177, 5.092, 6.662], [6.14, 9.698, 7.997], [0.122, 8.522, 5.817], [3.015, 1.835, 11.422], [4.744, 5.787, 8.659], [5.435, 4.437, 6.044], [9.903, 0.354, 8.915], [8.014, 2.746, 15.588], [5.652, 0.36, 5.719], [0.051, 3.935, 6.44], [7.321, 4.186, 15.659], [9.838, 3.474, 7.834], [4.888, 3.443, 12.771], [8.956, 8.503, 7.853], [1.614, 0.094, 10.315], [3.147, 0.208, 10.811], [6.177, 2.315, 9.254], [4.578, 7.365, 8.234], [5.369, 8.294, 5.965], [9.338, 4.465, 5.486], [9.572, 3.008, 13.009], [8.583, 6.984, 5.575], [2.973, 9.179, 6.706], [0.638, 2.507, 10.254], [1.333, 9.26, 6.664], [5.412, 1.902, 7.881], [5.025, 3.069, 10.109], [9.041, 8.372, 6.231], [7.472, 6.546, 11.501], [1.845, 1.586, 6.562], [2.104, 2.599, 17.434], [5.596, 4.886, 7.606], [4.136, 3.246, 11.446], [5.74, 9.992, 9.518], [3.397, 1.702, 6.153], [3.732, 9.785, 11.919], [3.217, 5.222, 8.346], [0.969, 8.95, 8.22], [6.674, 5.241, 5.345], [6.775, 7.805, 24.224], [3.19, 9.491, 17.188], [10.731, 6.066, 24.598], [4.458, 0.846, 18.89], [8.351, 9.62, 19.447], [9.483, 2.542, 20.942], [2.673, 9.562, 24.645], [5.478, 9.554, 24.594], [2.992, 4.307, 22.821], [0.272, 4.318, 22.634], [4.422, 9.598, 20.933], [6.874, 2.565, 20.73], [2.674, 6.056, 24.639], [8.247, 0.808, 22.833], [6.773, 0.805, 24.221], [7.919, 9.558, 24.65], [10.551, 4.336, 20.5], [0.278, 0.809, 22.637], [9.462, 6.52, 15.549], [10.724, 2.569, 24.588], [2.997, 0.807, 22.83], [9.665, 0.769, 18.992], [5.528, 7.799, 22.636], [8.25, 7.812, 22.84], [3.324, 9.539, 19.19], [4.455, 7.774, 18.944], [7.122, 1.543, 14.961], [5.521, 4.304, 22.628], [2.667, 2.561, 24.64], [3.952, 4.312, 19.08], [5.782, 0.865, 20.541], [9.875, 9.57, 20.981], [3.063, 2.424, 19.129], [0.28, 7.823, 22.645], [2.05, 8.113, 19.844], [8.244, 4.313, 22.828], [4.112, 6.056, 23.111], [7.915, 2.558, 24.639], [9.362, 6.062, 23.124], [1.524, 4.31, 24.217], [3.135, 6.225, 19.232], [5.527, 0.801, 22.633], [1.895, 0.46, 19.428], [5.477, 6.05, 24.59], [5.853, 7.816, 20.462], [7.118, 0.718, 18.888], [10.709, 7.634, 20.428], [3.253, 7.81, 16.075], [5.472, 2.557, 24.586], [9.638, 8.085, 18.861], [7.038, 9.576, 20.963], [1.53, 7.812, 24.228], [1.524, 0.811, 24.222], [4.251, 6.098, 20.982], [4.113, 9.558, 23.116], [7.92, 6.055, 24.648], [9.357, 2.562, 23.114], [6.692, 3.884, 18.645], [10.729, 9.57, 24.608], [4.108, 2.558, 23.11], [4.33, 2.471, 20.948], [9.541, 4.15, 18.803], [6.706, 6.039, 20.293], [8.16, 2.583, 19.004], [8.681, 2.292, 16.998], [6.77, 4.306, 24.216], [0.348, 1.014, 20.561], [9.366, 9.562, 23.128], [2.998, 7.81, 22.832], [5.661, 4.277, 20.382], [1.469, 2.814, 20.336], [9.581, 6.062, 21.049], [0.633, 4.603, 16.691], [5.399, 5.215, 14.571], [2.752, 4.139, 11.178], [5.985, 10.097, 16.724], [9.856, 8.198, 14.991], [1.574, 8.179, 12.052], [0.681, 0.513, 16.869], [10.118, 6.471, 11.823], [8.712, 9.402, 15.738], [2.638, 6.293, 17.242], [7.518, 0.124, 13.029], [1.249, 5.735, 19.718], [3.534, 9.218, 14.399], [3.288, 8.105, 13.016], [5.148, 7.486, 15.946], [1.05, 8.577, 15.567], [6.929, 8.422, 18.699], [7.708, 6.121, 17.754], [9.443, 2.94, 14.625]]}, "run_times": ["melt and quench of 2 cells with the learned potential PET-MAD, 64 runs (163 atoms): 2,052 to 5,131 s each on 4 vCPUs (AMD EPYC, Intel Xeon).", "r²SCAN relaxation, 128 runs (163 atoms): 124 to 1,197 s each on 16 vCPUs (AMD EPYC, Intel Xeon).", "HSE06 single point, 4 runs (163 atoms): 412 to 1,347 s each on 16 vCPUs (AMD EPYC, Intel Xeon)."]}